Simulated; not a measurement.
{"formula": "SrReCl6", "space_group": "R-3", "property": "relaxed structure and formation energy", "method": {"name": "r²SCAN+rVV10", "program": "dft"}, "notes": ["A learned potential took the relaxation's first steps, and DFT finished it. No distortion of lower symmetry was looked for, except any that an order of spins or orbitals brings, so the crystal may be unstable against one.", "The values with spin–orbit coupling rest on a further run, with no atom moved and the spins started along c. All the others leave it out.", "The hull is built from a list of measured and predicted phases of these elements, in the same method. Most of those were relaxed by a learned potential and then loosely by DFT, which in a few left the potential's cell as it was.", "In our tests the cohesive energies of 22 transition metals missed by 0.4 eV per atom on average, and a compound carries its elements' errors in proportion.", "The formation energy is relative to fcc Sr (ferromagnetic in r²SCAN+rVV10, unlike the real metal; the moments lower that metal by about 8 meV per Sr atom), hcp Re and Cl₂ molecules.", "Our list of phases has no other structure of this formula, so none was compared.", "Its gap is called direct or indirect in the zone of the magnetic cell, which is twice as large as the crystal's primitive cell and folds its bands.", "Without a U, the gap in r²SCAN+rVV10 of a compound with moments on an open d shell can be several times too narrow.", "With spin–orbit coupling a gap in r²SCAN+rVV10 is usually too narrow, so it needn't be nearer the real one than the gap without.", "The magnetic orders were compared without spin–orbit coupling, which is strong on Re, and can change which is lowest.", "r²SCAN+rVV10 can choose the wrong magnetic order, or give one to a crystal that really has none."], "structure": {"cell": {"a": 6.38, "c": 17.845}, "sites": [["Sr", "3a", 0, 0, 0], ["Re", "3b", 0, 0, 0.5], ["Cl", "18f", 0.0117, 0.3859, 0.0909]], "relaxed_in": "r²SCAN+rVV10", "before_relaxation": {"source": "a calculated one from the Alexandria database", "space_group": "R-3", "cell": {"a": 6.582, "c": 18.137}, "sites": [["Sr", "3a", 0, 0, 0], ["Re", "3b", 0, 0, 0.5], ["Cl", "18f", 0.0255, 0.3848, 0.0915]]}}, "values": {"formation_energy_eV_per_atom": -1.637, "energy_above_hull_meV_per_atom": 22, "cohesive_energy_eV_per_atom": 3.86, "band_gap_eV": 1.81, "gap_is_direct": false, "least_direct_gap_eV": 1.87, "density_g_per_cm3": 3.85, "volume_Å3_per_atom": 26.21, "magnetic_order": "antiferromagnetic", "kind_of_order_is_decided_in_this_method": true, "net_moment_μB_per_formula_unit": 0.0, "formation_energy_with_spin_orbit_eV_per_atom": -1.629, "band_gap_with_spin_orbit_eV": 1.6, "dimensions_of_bonding": 3, "is_polar": false, "nearest_neighbours_Å": {"Re–Cl": 2.36, "Sr–Cl": 2.92}, "neighbours": {"Sr": "6 Cl at 2.92 Å [SrCl₆ octahedron]", "Re": "6 Cl at 2.36 Å [ReCl₆ octahedron]", "Cl": "1 Re at 2.36 Å and 1 Sr at 2.92 Å"}, "lowest_mixture_of_other_formulas": [{"formula": "ReCl4", "space_group": "P2/c", "share_of_atoms": 0.625, "formation_energy_eV_per_atom": -0.897, "structure_is_from": "the Materials Project"}, {"formula": "SrCl2", "space_group": "Pnma", "share_of_atoms": 0.375, "formation_energy_eV_per_atom": -2.932, "structure_is_by_analogy": true}], "energy_above_that_mixture_meV_per_atom": 22}, "notes_on_the_results": {"notes": ["Through its 6 Cl, Sr shares corners with 6 Re. Through its 6 Cl, Re shares corners with 6 Sr.", "The SrCl₂ in the mixture lies 9 meV per atom below a measured form, which is in space group Fm-3m (COD 1541509)."], "on_the_method": {"known_error": "On compounds with a large volume per atom in our tests, it missed measured formation enthalpies by 0.06 eV per atom and volumes by 1.7% on average. Its competing phases and elements may have used any of our builds. Put on one zero, their energies agreed within 0.13 meV per atom in nine of ten, but about one magnetic run in fifty ended in another state."}}, "run_times": {"relaxation_and_ground_state": ["The learned potential PET-MAD, first guess at the structure, which DFT may not use (8 atoms): 16 s on 4 vCPUs (Intel Xeon).", "r²SCAN+rVV10 single point, 6 runs: from 3 s (8 atoms, 3×3×3 k-mesh, light settings) to 10 s (8 atoms, 4×4×4 k-mesh, spin-polarised) on 4 vCPUs, summing to 32 s.", "r²SCAN+rVV10 single point, 4 runs (spin-polarised): from 5 s (8 atoms, 6×6×6 k-mesh) to 13 s (16 atoms, 108 k-points) on 16 vCPUs (Intel Xeon), summing to 37 s.", "r²SCAN+rVV10 relaxation (8 atoms, 4×4×4 k-mesh, spin-polarised, 4 steps): 6 s on 16 vCPUs (Intel Xeon).", "r²SCAN+rVV10 single point with band energies, 3 runs (16 atoms, spin-polarised): from 8 s (18 k-points, bands at 10 k-points) to 32 s (108 k-points, bands at 76 k-points) on 16 vCPUs (Intel Xeon), summing to 69 s.", "r²SCAN+rVV10+SOC single point with band energies, 2 runs (16 atoms, 18 k-points): 22 s (bands at 10 k-points) and 24 s (with a search for the band edges over many further k-points) on 16 vCPUs (Intel Xeon).", "Together these used 45 vCPU-minutes."]}}